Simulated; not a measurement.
{"molecule": "SiFI", "what": "The cross section and rate for the ionisation of fluoroiodosilylene by electrons, with its polarisability, in the gas", "formula": "FISi", "about": "Each species is calculated as one molecule in vacuum, in its lowest form found. Molecules are chosen to fill series, and some have never been made.", "series": ["The ions of MFI, in the gas", "The ions of SiIX, in the gas", "The ions of SiFX, in the gas", "The ions of SiHₙFI, in the gas", "The ions of SiFₙI, in the gas", "The ions of SiF₂₋ₙIₙ, in the gas", "The ions of SiFClₙI, in the gas", "The ions of SiFBrₙI, in the gas", "The ions of SiFIₙ, in the gas"], "method": {"structure": "The lowest form found of the neutral, a singlet, from starts that the learned potential OrbMol-v2 proposed. It was relaxed in ωB97X-D3(BJ), in PySCF.", "cross_section": "The binary-encounter-Bethe (BEB) model of Kim and Rudd (Phys. Rev. A 50, 3954), a formula with no fitted constant, on the binding and kinetic energies of Hartree–Fock orbitals from PySCF 2.15.1. Those are in def2-TZVP. The level with the largest share (93%) of the orbital that ωB97X-D3(BJ)'s ion lacks is moved to ωB97M-V's vertical ionisation energy, as is any that lies above that, and the others keep Hartree–Fock's energies, which are often too deep. The rates depend strongly on those levels, so they're rougher than the peak. It's the total over all the ions that a collision gives, but leaves out excitation followed by autoionisation. Orbitals of like energies are listed together. Atoms beyond Ne have that basis uncontracted, and SBKJC core potentials, after Huo and Kim (Chem. Phys. Lett. 319, 576). Ionisation from those cores is left out.", "on_G₀W₀'s_levels": "The same sum, on ωB97X-D3(BJ)'s orbitals in that basis, with their binding energies from PySCF's G₀W₀ (density-fitted, by analytic continuation), and with no level moved. Each estimates a band of the photoelectron spectrum, without spin–orbit coupling, though beyond about 20 eV a real band often breaks up into satellites. Levels that DFT puts deeper than 40 eV only keep DFT's energies, and are marked so. A level's make-up is Löwdin's, in the free atoms' orbitals.", "dipole_and_polarisability": "ωB97M-V without its VV10 term, in PySCF, with all electrons in x2c-TZVPPall and diffuse functions. The polarisability is the electronic part alone, from the dipole in small static fields."}, "checks_against_measurements": ["On 13 measured peak cross sections of main-group molecules (etchants, CO2 and halides of Si, Ga, Ge and Sn), BEB on Hartree–Fock's levels is off by a mean of 1.54 Å² (20.6%), and it misses the limits that were set beforehand (20% in values, 50% in their differences, and 85% of those with the right sign). Its mean signed error is -9.8%, and its largest is 3.71 Å². Its differences between related molecules are 38% off, and 10 of the 11 that are clearly not zero have the right sign. On those 13, BEB on G₀W₀'s levels is off by 22.7%, and misses the limits too. On 7 more (alcohols, oxides of nitrogen and C2H2), which are too few to judge, the two are off by 12.5% and 20.6%, or 16.1% and 19.5% with a rough value for SiMe4.", "The rates, and the cross sections away from the peak, aren't checked.", "On 240 measured photoelectron bands up to 20 eV, of 50 small closed-shell molecules with no metal (matched in order), G₀W₀ is off by a mean of 0.24 eV (1.6%) and at most 1.0 eV, which passes the limit of 3% that was set beforehand. On 58 measured first bands of closed shells, many with heavy atoms, G₀W₀ is off by a mean of 0.15 eV (1.3%) and at most 0.5 eV, which passes the limit of 3% that was set beforehand. Radicals' aren't checked.", "On 16 measured polarisabilities (of hydrides, halides, three metallocenes and OsO4), ωB97M-V is off by a mean of 0.31 Å³ (3.6%), which passes the limit of 6% that was set beforehand, as do its trends. It had no case like this one, so this counts as unchecked."], "vertical_ionisation_energy_eV": {"ωB97M-V": 9.61, "PBE0-D3(BJ)": 9.52, "r²SCAN-D4": 9.42, "B2GP-PLYP-D3(BJ)": 9.54, "CCSD(T)": 9.62}, "Hartree–Fock_orbitals_[binding_eV,kinetic_eV,electrons]": [[9.7, 16.2, 2, "moved to the ionisation energy"], [10.6, 14.6, 2], [10.7, 12.8, 2], [14.7, 20.5, 2], [18.6, 79.0, 4], [20.9, 68.4, 2], [24.8, 11.1, 2], [43.8, 102.6, 2], [715.9, 1013.4, 2]], "BEB_cross_section_Å²": {"10 eV": 0.0805, "12 eV": 0.982, "15 eV": 2.54, "20 eV": 4.69, "30 eV": 7.31, "50 eV": 8.96, "70 eV": 9.02, "100 eV": 8.44, "200 eV": 6.4, "500 eV": 3.65, "1000 eV": 2.19}, "its_peak": {"eV": 60, "Å²": 9.08}, "BEB_rate_coefficient_for_Maxwellian_electrons_m³_per_s": {"kT = 2 eV": {"value": 4.4e-16, "with_the_methods'_highest_and_lowest_ionisation_energies": [4.4e-16, 4.7e-16]}, "kT = 3 eV": {"value": 3.2e-15, "with_the_methods'_highest_and_lowest_ionisation_energies": [3.2e-15, 3.3e-15]}, "kT = 5 eV": {"value": 1.8e-14, "with_the_methods'_highest_and_lowest_ionisation_energies": [1.8e-14, 1.8e-14]}, "kT = 10 eV": {"value": 7.8e-14, "with_the_methods'_highest_and_lowest_ionisation_energies": [7.8e-14, 7.9e-14]}}, "on_G₀W₀'s_levels": {"G₀W₀_levels_[binding_eV,kinetic_eV,electrons,make-up]": [[9.7, 18.3, 2, "43% I 5p, 26% Si 3s"], [10.3, 16.2, 2, "87% I 5p"], [10.4, 13.6, 2, "91% I 5p"], [13.9, 28.5, 2, "35% I 5p, 31% Si 3s"], [16.3, 77.2, 4, "90% F 2p"], [18.7, 63.1, 2, "70% F 2p"], [21.4, 10.8, 2, "82% I 5s"], [37.5, 102.8, 2, "87% F 2s"], [674.2, 1012.9, 2, "100% F 1s", "DFT's"]], "BEB_cross_section_Å²": {"10 eV": 0.0475, "12 eV": 1.03, "15 eV": 2.61, "20 eV": 4.89, "30 eV": 7.75, "50 eV": 9.53, "70 eV": 9.62, "100 eV": 9.02, "200 eV": 6.86, "500 eV": 3.92, "1000 eV": 2.36}, "its_peak": {"eV": 62, "Å²": 9.67}, "BEB_rate_coefficient_for_Maxwellian_electrons_m³_per_s": {"kT = 2 eV": 4.5e-16, "kT = 3 eV": 3.3e-15, "kT = 5 eV": 1.8e-14, "kT = 10 eV": 8.2e-14}, "agreement": "Its first level, at 9.74 eV, is within 1% of ωB97M-V's vertical ionisation energy without its spin–orbit shift. Its peak is 7% above that on Hartree–Fock's levels, and its rate at kT = 3 eV is 3% above theirs."}, "in_ωB97M-V": {"dipole_moment_D": 1.24, "mean_polarisability_Å³": 9.88}, "atoms_in_ωB97X-D3(BJ)_Å": "Si 0.000 0.000 0.000; F -1.446 -0.674 0.202; I 1.049 -1.643 -1.494", "run_times": ["ωB97X-D3(BJ) relaxations of a neutral species, with its vibrations, and its single points in four functionals and with spin–orbit coupling, and its ions at that structure, its Hartree–Fock orbitals and its dipole in small fields, in PySCF (3 atoms): 150 s on 4 vCPUs (AMD EPYC).", "ωB97X-D3(BJ) single points of a neutral and its cation, with the neutral's Hartree–Fock orbitals and G0W0 levels, in PySCF (3 atoms): 19 s on 4 vCPUs (AMD EPYC)."]}